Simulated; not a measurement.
{"formula": "Ba2Sr2Mg", "space_group": "I4/mmm", "property": "relaxed structure and formation energy", "method": {"name": "r²SCAN", "program": "dft", "known_error": "On alloys and other crystals with few anions or none in our tests, it missed measured formation enthalpies by 0.05 eV per atom and volumes by 1.5% on average. Its competing phases and elements may have used one too. Put on one zero, their energies agreed within 0.13 meV per atom in nine of ten, but about one magnetic run in fifty ended in another state."}, "notes": ["A learned potential took the relaxation's first steps, and DFT finished it. No distortion of lower symmetry was looked for, except any that an order of spins or orbitals brings, so the crystal may be unstable against one.", "The hull is built from a list of measured and predicted phases of these elements, in the same method. Most of those were relaxed by a learned potential and then loosely by DFT, which in a few left the potential's cell as it was.", "The states at the Fermi level are averaged over about 0.1 eV.", "Our list of phases has no other structure of this formula, so none was compared.", "r²SCAN can give a metal moments that are too large, or that the real one lacks, and can choose the wrong order."], "caution": "Some of these results are doubtful; see the notes after them.", "values": {"formation_energy_eV_per_atom": -0.023, "energy_above_hull_meV_per_atom": 21, "cohesive_energy_eV_per_atom": 1.9, "band_gap_eV": 0.0, "states_at_fermi_level_per_eV_per_atom": 0.88, "unenhanced_sommerfeld_coefficient_mJ_per_K2_per_mol_of_atoms": 2.07, "density_g_per_cm3": 2.94, "volume_Å3_per_atom": 53.54, "magnetic_order": "ferromagnetic", "kind_of_order_is_decided_in_this_method": false, "net_moment_μB_per_formula_unit": 0.51, "dimensions_of_bonding": 3, "is_polar": false, "nearest_neighbours_Å": {"Ba–Mg": 3.75, "Sr–Sr": 4.34}, "neighbours": {"Ba": "4 Mg at 3.75 Å, 5 Ba (1 at 4.23 and 4 at 4.37 Å) and 4 Sr at 4.57 Å", "Sr": "8 Sr (4 at 4.34 and 4 at 4.37 Å) and 4 Ba at 4.57 Å [cuboctahedron]", "Mg": "8 Ba at 3.75 Å [cube]"}, "lowest_mixture_of_other_formulas": [{"formula": "Ba13Sr2", "space_group": "P-1", "share_of_atoms": 0.445, "formation_energy_eV_per_atom": -0.022, "structure_is_from": "Alexandria"}, {"formula": "SrMg2", "space_group": "P6_3/mmc", "share_of_atoms": 0.3, "formation_energy_eV_per_atom": -0.111, "structure_is_from": "the Materials Project"}, {"formula": "BaSr17", "space_group": "C2/m", "share_of_atoms": 0.255, "formation_energy_eV_per_atom": -0.006, "structure_is_by_analogy": true}], "energy_above_that_mixture_meV_per_atom": 21}, "structure": {"cell": {"a": 4.373, "c": 27.996}, "sites": [["Ba", "4e", 0, 0, 0.4244], ["Sr", "4e", 0, 0, 0.1956], ["Mg", "2a", 0, 0, 0]], "relaxed_in": "r²SCAN", "before_relaxation": {"source": "a calculated one from the Alexandria database", "space_group": "I4/mmm", "cell": {"a": 4.372, "c": 27.044}, "sites": [["Ba", "4e", 0, 0, 0.4212], ["Sr", "4e", 0, 0, 0.1958], ["Mg", "2a", 0, 0, 0]]}}, "notes_on_the_results": {"notes": ["The formation energy is relative to bcc Ba, fcc Sr (ferromagnetic in r²SCAN, unlike the real metal; the moments lower it by about 8 meV per atom) and hcp Mg.", "The relaxed crystal is itself among the listed phases, one from Alexandria.", "The magnetic order is undecided, since no order with opposed spins was tried."]}, "run_times": {"relaxation_and_ground_state": ["The learned potential PET-MAD, first guess at the structure, which DFT may not use (5 atoms): 10 s on 4 vCPUs (Intel Xeon).", "r²SCAN single point, 4 runs (5 atoms): from 8 s (128 k-points, light settings) to 21 s (128 k-points, spin-polarised, light settings) on 4 vCPUs (AMD EPYC), summing to 62 s.", "r²SCAN relaxation, 3 runs (5 atoms): from 11 s (324 k-points, 4 steps) to 32 s (324 k-points, spin-polarised, 5 steps) on 16 vCPUs (AMD EPYC), summing to 67 s.", "r²SCAN relaxation (5 atoms, 144 k-points, 6 steps): 17 s on 4 vCPUs (AMD EPYC).", "r²SCAN single point with band energies (5 atoms, 324 k-points, bands at 127 k-points, spin-polarised): 22 s on 16 vCPUs (AMD EPYC).", "Together these used 30 vCPU-minutes."]}}